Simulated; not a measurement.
{"material": "amorphous Si₇₃Mg₂₁Al₆ oxide", "family": "silicate glasses and oxynitrides", "design": {"base": "Si", "second": "Al", "second_percent": 6, "third": "Mg", "third_percent": 21, "fourth": null, "fourth_percent": 0, "nitrogen": 0}, "nominal_atomic_percent": {"Al": 2.17, "Mg": 7.61, "O": 63.77, "Si": 26.45}, "method": "One cell of this glass, which learned potentials quenched from the melt and DFT then relaxed. One cell's values scatter about the glass's. Springs kept the hot anions from pairing. So fast a quench leaves more disorder than a real glass has, and the composition may really crystallise or unmix. VASP then calculated the cells in r²SCAN+rVV10 at one k-point, without spin. A cell counts as relaxed if no force is over 0.15 eV/Å. A learned potential proposes how the ions follow a strain or a field, and directions in which it slides are pinned. That can leave one cell's modulus a fifth too high. The moduli are Voigt's averages, an upper bound. Neighbours are counted within 1.32 times the cation's usual distance to its three nearest anions, and their means are over the cations. The mean bond length averages each kind of bond's median. The formation energy is from the elements' crystals and molecules, whose runs had their own cutoff and k-meshes, with no correction. The electrons' responses are plain r²SCAN's. The spectrum is of independent electrons on a finer mesh, with the empty bands raised by HSE06's shift. Tauc's line is fitted where α is 30,000 to 200,000 per cm, and no gap is given where it ends well below the cells' lowest transitions. The index is at 633 nm, from ε∞ in a finite field, with that spectrum's dispersion.", "check_against_measurements": {"summary": "Against measurements on dense films and bulk glasses of oxides and oxynitrides, this method's mean error, and its root-mean-square error in a change, were: density 1% low and 5% (45 cases); Young's modulus 18% low and 21% (29 cases); index 1% high and 3% (34 cases); dielectric constant κ 3% low and 37% (76 cases); Tauc gap 13% low and 23% (31 cases, and 1 with no value). Over amorphous materials of all sorts, they were 1% high and 2% for 50 bond lengths, and 1% high and 13% for 53 coordination numbers. No formation energy or thermal conductivity was compared.", "properties": {"density": {"bar": "met", "least_change_taken_as_resolved": "12%"}, "Young's modulus": {"bar": "missed, with an error in a change of 21% (23% among films), against a bar of 11% and 64% for predicting no change", "least_change_taken_as_resolved": "26%"}, "refractive index": {"bar": "missed, with an error in a change of 4.1% among films, against a bar of 3.5% and 19% for predicting no change", "least_change_taken_as_resolved": "7%"}, "dielectric constant κ": {"bar": "missed, with an error in a change of 37% (45% among films), against a bar of 15% and 90% for predicting no change", "least_change_taken_as_resolved": "45%"}, "Tauc gap": {"bar": "missed, with an error in a change of 23%, against a bar of 9% and 39% for predicting no change", "least_change_taken_as_resolved": "26%"}, "mean bond length": {"bar": "missed, with an error in a change of 2.7% among films, against a bar of 2% and 22% for predicting no change", "least_change_taken_as_resolved": "4%"}, "mean coordination number": {"bar": "missed, with an error in a change of 13% (15% among films), against a bar of 10% and 69% for predicting no change", "least_change_taken_as_resolved": "17%"}}}, "atoms_in_the_cell": {"Al": 2, "Mg": 8, "O": 63, "Si": 26}, "density_g_per_cm3": 2.395, "mean_coordination": 4.111, "mean_bond_length_angstrom": 1.735, "formation_energy_ev_per_atom": -2.943, "failures": ["It gave no elastic constants. They came out unstable, which this method's noise can cause."], "structure_from_the_learned_potential": {"cubic_cell_side_angstrom": 11.187, "positions_angstrom": {"Al": [[5.431, 0.396, 9.419], [6.969, 3.176, 3.352]], "Mg": [[11.118, 1.733, 10.195], [7.962, 0.479, 9.573], [0.814, 9.767, 0.492], [2.398, 4.344, 10.57], [3.083, 1.222, 0.559], [5.733, 5.033, 5.256], [2.226, 2.364, 8.621], [9.431, 0.388, 1.467]], "O": [[5.555, 4.292, 2.998], [3.783, 0.167, 3.367], [10.858, 6.435, 8.408], [1.364, 10.805, 8.382], [0.929, 9.144, 6.161], [6.108, 1.655, 3.387], [4.014, 2.399, 4.822], [3.358, 3.902, 8.918], [10.011, 7.047, 2.594], [1.967, 11.007, 1.498], [0.327, 2.614, 8.341], [5.136, 0.362, 5.888], [6.609, 0.111, 7.995], [11.056, 0.831, 6.445], [2.783, 7.5, 5.393], [2.804, 1.11, 6.852], [8.232, 3.167, 2.23], [10.483, 9.693, 1.666], [3.213, 4.728, 1.474], [4.928, 2.507, 7.412], [7.438, 3.84, 4.956], [7.759, 0.43, 0.513], [8.121, 8.645, 1.47], [6.355, 10.256, 10.207], [6.427, 1.872, 9.767], [2.306, 9.184, 3.361], [1.627, 6.025, 10.162], [10.006, 4.264, 4.435], [9.35, 2.74, 6.546], [7.27, 8.747, 3.93], [0.828, 2.761, 4.994], [1.891, 2.337, 10.632], [9.98, 2.122, 0.566], [9.039, 5.26, 6.69], [4.654, 4.975, 6.777], [8.373, 10.786, 3.052], [6.331, 6.753, 5.279], [3.763, 0.22, 8.993], [3.191, 6.775, 2.961], [7.752, 0.272, 5.586], [9.768, 9.867, 5.212], [0.784, 8.593, 9.774], [4.895, 0.624, 0.217], [6.043, 10.091, 1.862], [0.441, 5.277, 6.125], [1.495, 4.837, 3.708], [1.273, 0.324, 4.104], [10.253, 9.556, 7.927], [1.017, 6.062, 1.518], [9.989, 4.722, 0.986], [3.293, 9.562, 7.041], [6.337, 9.275, 6.249], [9.526, 1.162, 8.721], [10.993, 10.847, 10.37], [5.958, 4.325, 9.086], [4.76, 8.619, 4.164], [10.09, 7.523, 6.18], [10.224, 7.37, 0.273], [3.881, 2.412, 2.167], [2.034, 7.386, 7.885], [9.981, 1.094, 4.139], [5.361, 3.686, 0.361], [7.941, 3.715, 10.852]], "Si": [[9.019, 3.4, 0.861], [6.5, 10.864, 6.47], [6.142, 8.255, 4.987], [10.327, 1.869, 7.531], [0.154, 9.968, 9.063], [4.597, 3.851, 1.763], [0.413, 4.319, 4.806], [10.602, 6.147, 1.327], [2.204, 5.608, 2.48], [8.912, 4.014, 5.652], [0.24, 1.255, 4.925], [10.52, 9.054, 6.374], [8.935, 11.086, 4.571], [6.446, 3.383, 10.31], [7.366, 9.544, 2.578], [9.686, 8.3, 1.547], [1.033, 7.019, 9.123], [4.71, 4.058, 8.038], [4.257, 1.659, 6.243], [3.294, 8.044, 3.963], [4.518, 1.588, 3.473], [2.262, 8.35, 6.639], [6.262, 10.958, 0.489], [2.846, 10.913, 7.784], [10.411, 6.107, 6.887], [2.298, 10.777, 3.076]]}}, "structure_relaxed_by_dft": {"cubic_cell_side_angstrom": 11.126, "positions_angstrom": {"Al": [[5.398, 0.438, 9.364], [6.934, 3.159, 3.318]], "Mg": [[11.061, 1.736, 10.127], [7.925, 0.46, 9.524], [0.785, 9.651, 0.496], [2.374, 4.308, 10.515], [3.038, 1.203, 0.54], [5.678, 4.998, 5.163], [2.237, 2.35, 8.574], [9.409, 0.376, 1.432]], "O": [[5.505, 4.272, 2.985], [3.771, 0.144, 3.333], [10.732, 6.419, 8.376], [1.331, 10.758, 8.379], [0.923, 9.062, 6.154], [6.084, 1.635, 3.312], [3.998, 2.382, 4.768], [3.349, 3.902, 8.878], [9.905, 6.984, 2.597], [1.958, 10.903, 1.467], [0.345, 2.611, 8.271], [5.104, 0.334, 5.846], [6.579, 0.14, 7.956], [11.006, 0.798, 6.406], [2.777, 7.419, 5.398], [2.757, 1.082, 6.77], [8.197, 3.209, 2.205], [10.425, 9.638, 1.716], [3.176, 4.703, 1.439], [4.873, 2.49, 7.366], [7.372, 3.791, 4.926], [7.72, 0.425, 0.512], [8.05, 8.61, 1.441], [6.294, 10.211, 10.149], [6.416, 1.893, 9.713], [2.321, 9.086, 3.343], [1.514, 5.949, 10.16], [9.949, 4.23, 4.408], [9.287, 2.692, 6.496], [7.262, 8.705, 3.912], [0.855, 2.741, 4.974], [1.869, 2.325, 10.568], [9.935, 2.111, 0.56], [8.955, 5.204, 6.671], [4.588, 4.945, 6.679], [8.314, 10.757, 3.015], [6.375, 6.682, 5.257], [3.725, 0.291, 8.929], [3.281, 6.688, 2.995], [7.716, 0.295, 5.548], [9.727, 9.821, 5.15], [0.753, 8.541, 9.729], [4.861, 0.662, 0.208], [5.971, 10.044, 1.859], [0.426, 5.258, 6.105], [1.491, 4.808, 3.681], [1.272, 0.29, 4.073], [10.159, 9.503, 7.877], [1.051, 6.174, 1.577], [10.031, 4.693, 0.969], [3.268, 9.482, 7.056], [6.372, 9.209, 6.257], [9.493, 1.138, 8.679], [10.874, 10.773, 10.355], [5.947, 4.337, 8.99], [4.769, 8.574, 4.214], [9.993, 7.475, 6.12], [10.181, 7.362, 0.281], [3.846, 2.397, 2.123], [2.011, 7.29, 7.885], [9.938, 1.118, 4.096], [5.356, 3.705, 0.339], [7.939, 3.759, 10.767]], "Si": [[9.003, 3.41, 0.845], [6.481, 10.807, 6.44], [6.17, 8.191, 4.997], [10.281, 1.849, 7.48], [0.102, 9.916, 9.03], [4.569, 3.838, 1.727], [0.417, 4.295, 4.788], [10.578, 6.139, 1.33], [2.224, 5.596, 2.483], [8.845, 3.973, 5.615], [0.259, 1.24, 4.892], [10.444, 8.999, 6.326], [8.892, 11.047, 4.525], [6.443, 3.413, 10.227], [7.307, 9.511, 2.563], [9.609, 8.257, 1.569], [0.973, 6.96, 9.104], [4.68, 4.061, 7.967], [4.221, 1.634, 6.189], [3.318, 7.974, 3.983], [4.495, 1.568, 3.42], [2.249, 8.262, 6.646], [6.212, 10.915, 0.492], [2.803, 10.854, 7.746], [10.312, 6.072, 6.853], [2.291, 10.677, 3.046]]}}, "run_times": ["melt and quench on the learned potential PET-MAD-S 1.6 (with VASP's single points, to correct its pressure), 6 runs (97 to 102 atoms): 6,519 to 8,057 s each on 4 vCPUs (AMD EPYC).", "r²SCAN+rVV10 relaxation in VASP, 6 runs (97 to 102 atoms): 221 to 612 s each on 16 vCPUs (AMD EPYC, Intel Xeon).", "r²SCAN response to a field in VASP, 4 runs (97 to 102 atoms): 657 to 1,527 s each on 16 vCPUs (AMD EPYC, Intel Xeon).", "r²SCAN response to a field in VASP (again, by damped steps, as the Born charges had missed their sum rule), 2 runs (99 to 102 atoms): 944 to 1,053 s each on 16 vCPUs (Intel Xeon).", "r²SCAN+rVV10 force constants in VASP, 4 runs (97 to 102 atoms): 409 to 1,266 s each on 16 vCPUs (AMD EPYC, Intel Xeon).", "r²SCAN+rVV10 elastic constants in VASP, 5 runs (97 to 102 atoms): 741 to 1,116 s each on 16 vCPUs (AMD EPYC, Intel Xeon).", "HSE06 levels in VASP, 4 runs (97 to 102 atoms): 117 to 222 s each on 16 vCPUs (AMD EPYC, Intel Xeon).", "r²SCAN optical spectrum in VASP, 4 runs (97 to 102 atoms): 531 to 661 s each on 16 vCPUs (AMD EPYC).", "r²SCAN+rVV10 elastic constants in VASP, with no result: 1,366 s on 16 vCPUs (AMD EPYC)."]}